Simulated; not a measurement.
{"fragment": "Mo(CH2CHCH2)Cp(CO)2", "formula": "MoC10H10O2", "covered_by": "H*, 20 in the cell, or 11.4 a nm²", "abbreviations": {"Cp": "cyclopentadienyl, C5H5"}, "face": "Mo(110)", "about": "Part of a network of reactions for the thermal atomic layer deposition of Mo on itself. The slab was cut from the crystal at rev-vdW-DF2's lattice (a = 3.149 Å), and is 6.7 Å thick, with its lowest 50% of atoms held. In rev-vdW-DF2's tests of this slab with Cl, CO and an adatom, a finer k-mesh than the energies' moved an energy of adsorption by up to 0.03 eV (1.5%), a wider cell (where the site was the same) by 0.02 eV (0.8%), and more held layers by 0.02 eV (0.9%), where the percentages are of those energies' mean size. ", "method": "Plane-wave PAW DFT in our DFT code. rev-vdW-DF2 made the structures and vibrations, from starts that learned potentials proposed, and r²SCAN+rVV10, optB88-vdW and RPBE are single points on those structures. optB88-vdW is close kin to rev-vdW-DF2, so their agreement shows little. RPBE has no dispersion, so it binds large fragments too weakly, to the slab and to each other. A star marks what is adsorbed. Energies are electronic, with no zero-point energy unless they say so. PET-MAD ran with D3 dispersion. The slab is Mo100, with its lowest 50 atoms held, in a cell of 1.75 nm² by 25 Å, with a dipole correction. Its k-mesh is 2×2 shifted for structures and 3×3 for energies, which are extrapolated from a Gaussian smearing of 0.2 eV. Each energy had a search for lower electronic states. rev-vdW-DF2's also tested for a magnet, and the other methods have spin only where it found one. In a bond or a structure the slab's atoms are marked (s) and the layer's (l), and z is from the slab's highest atom under the layer alone. Atoms count as bonded within 1.22 times the sum of their covalent radii plus 0.1 Å, and hollows of different stacking aren't told apart. Wavenumbers are with the slab held still, so by the reduced mass the stretch of a bond to one of its atoms is too low, by up to about half where that atom is much the lighter. The layer is held still too, so the stretch of a heavy atom's bond to one of its light atoms can be several times too low. The layer's copies are spectators, and whatever the equation names is added to them. Every structure has that same count, which stay whole on the slab but are arranged anew, and its energy is taken against the layer alone, as its own search arranged it, which needn't be the lowest way. What is added can squeeze the spectators into the rest of a small cell, which can cost more than on a wide face at this coverage. Only a metal atom that is added, bare or in a complex, may bond to spectators, and not if one of its ligands is their like. Any other bond to one counts as another species, and so as another step. Whether such a layer would form, or last at a process's temperature, isn't tested here.", "the_layer_alone_in_rev-vdW-DF2": {"copies_by_their_bonds": {"H to 3 Mo": 20}}, "known_errors": ["Against 9 binding energies of H, O and small molecules on Ru, Rh and Ir, derived from measurements, the mean absolute error was 0.33 eV (29% of the mean size) in rev-vdW-DF2, 0.49 (43%) in r²SCAN+rVV10, 0.33 (29%) in optB88-vdW and 0.29 (25%) in RPBE. In rev-vdW-DF2, all of them were too strong. RPBE's error is mostly that of NH₃ and two alkanes, which it binds too weakly or not at all. In rev-vdW-DF2, 7 differences between them of over 0.2 eV (0.61 on average) were 25% off, and 100% had the right sign. So rev-vdW-DF2 missed our pass mark (0.2 eV and 25%, with differences under 50% off and 85% right in sign). Trends between faces are barely tested. No measured case had a halogen, a precursor or a large ligand, or was on Mo or a compound.", "In all 26 whole reactions that were checked against tabulated enthalpies (of metal halides, carbonyls and RuO₄), all four methods put the way from the gaseous precursor to the film too far uphill, by a mean 1.6 to 1.9 eV a molecule (47% to 57% of the mean size). Their spread doesn't show this error, and how it's shared among the steps is unknown.", "That check is of clean faces. Among spectators only two values were checked, water's binding among O on Ru and CO's barrier to burning among O on Rh (with 0.44 of a layer, against the measured 0.5), and the mean absolute error was 0.18 eV (20% of the mean size) in rev-vdW-DF2, 0.33 (37%) in r²SCAN+rVV10, 0.18 (21%) in optB88-vdW and 0.27 (30%) in RPBE. These are too few for a pass.", "A lower arrangement may exist. A fragment that is no step's reactant has seldom had such a start.", "Of 161 random states and tops on covered faces, a search twice as long from another seed found one lower by over 0.1 eV for 29 (18%), by 1.12 eV at most, and only a higher one for 25. It found one for 1 of the 2 that had none.", "In 14 random cases with no spin in the narrower cells, VASP's r²SCAN+rVV10 gave the saddles' heights over their two ends within 0.008 eV of this program's on average (1.0% of their mean size), and 0.04 eV at worst."], "search": "The learned potential PET-MAD relaxed 56 starts, and then 32 changes to the lowest. The starts brought the free molecule down onto the layer or into a hole in it, or took its poses from the clean face, so a lower form may lie behind a barrier. Some were set aside, as it broke up (1 start). Another learned potential relaxed the lowest again. DFT relaxed 5 of the proposed structures. The given state is from one that was taken from the path of a step.", "reaction": "Mo(CH2CHCH2)Cp(CO)2(g) → Mo(CH2CHCH2)Cp(CO)2*", "its_energy_eV": {"covered": {"rev-vdW-DF2": -3.94, "r²SCAN+rVV10": -4.5, "optB88-vdW": -3.6, "RPBE": -0.88, "range": "3.62 eV, 112% of their mean size (0.90 eV without RPBE)", "signs": "agree"}, "clean": {"rev-vdW-DF2": -5.17, "r²SCAN+rVV10": -5.74, "optB88-vdW": -4.85, "RPBE": -2.33}}, "rise_from_the_clean_face_eV": {"rev-vdW-DF2": 1.23, "r²SCAN+rVV10": 1.24, "optB88-vdW": 1.25, "RPBE": 1.45, "range": "0.22 eV, 17% of their mean size (0.02 eV without RPBE)", "signs": "agree"}, "entrance": "PET-MAD pressed the molecule through the layer onto the slab and lifted it off in several ways, and DFT relaxed only the highest point of the lowest one or two, with the height of its centre held and springs that keep its bonds from stretching far, which can raise it. A point whose layer then moved by over 0.8 Å is passed over, so the easiest way in may be lower. It lay 3.6 Å from the slab, and at -0.34 eV against the free molecule in rev-vdW-DF2. So no clear barrier over the gas was seen, but the potential may hide one further in.", "in_rev-vdW-DF2": {"bonded": "Mo to 4 Mo; C to 3 Mo (×3); H to 1 Mo; C to 1 Mo; C to 2 Mo; O to 1 Mo; O to 2 Mo", "bonded_on_the_clean_face": "Mo to 4 Mo; C to 3 Mo (×3); H to 1 Mo; C to 1 Mo; C to 2 Mo; O to 1 Mo; O to 2 Mo", "bonds_to_the_slab_Å": {"Mo1–Mo(s)": [2.72, 3.0, 3.14, 3.34], "C2–Mo(s)": [2.31, 2.34, 2.46], "H3–Mo(s)": [2.15], "C5–Mo(s)": [2.18], "C7–Mo(s)": [2.36, 2.42], "C20–Mo(s)": [2.24, 2.25, 2.4], "O21–Mo(s)": [2.11], "C22–Mo(s)": [2.05, 2.35, 2.38], "O23–Mo(s)": [2.14, 2.26]}, "own_bonds_Å": {"Mo1–C5": 2.45, "C2–C5": 1.52, "C5–C7": 1.49, "Mo1–C10": 2.39, "Mo1–C12": 2.37, "C10–C12": 1.42, "Mo1–C14": 2.35, "C12–C14": 1.43, "Mo1–C16": 2.38, "C14–C16": 1.43, "Mo1–C18": 2.4, "C10–C18": 1.43, "C16–C18": 1.41, "Mo1–C20": 2.06, "C20–O21": 1.3, "Mo1–C22": 2.07, "C22–O23": 1.36}, "bader_charge_e": -2.47, "bader_charges_e": {"Mo1": 1.17, "C2": -0.45, "C5": -0.35, "C7": -0.34, "C10": -0.14, "C12": -0.09, "C14": -0.12, "C16": -0.09, "C18": -0.13, "C20": -0.05, "O21": -1.09, "C22": -0.23, "O23": -1.07}, "work_function_eV": {"the_layer_alone": 4.84, "with_it": 4.02}, "wavenumbers_cm-1": "55 88 97 133 162 166 187 195 240 263 276 289 307 309 329 339 351 366 386 400 409 422 467 498 517 583 585 600 610 617 714 806 821 822 830 835 891 921 934 969 996 998 1009 1042 1046 1057 1058 1085 1119 1134 1167 1219 1250 1300 1358 1359 1375 1417 1430 2577 2839 2840 3020 3036 3127 3138 3141 3161 3165", "to_the_nearest_spectators_Å": ["H8–H(l) 2.06", "H4–H(l) 2.24", "H4–H(l) 2.27"], "structure_Å": "Mo1 0.00 0.00 2.33; C2 -1.63 -3.22 1.73; H3 -2.59 -3.74 2.03; H4 -0.82 -3.82 2.20; C5 -1.65 -1.81 2.32; H6 -1.31 -1.84 3.36; C7 -2.96 -1.16 2.05; H8 -3.81 -1.81 2.36; H9 -3.07 -0.16 2.49; C10 0.51 -0.85 4.51; H11 0.57 -1.92 4.70; C12 1.58 -0.02 4.10; H13 2.60 -0.34 3.92; C14 1.09 1.31 3.96; H15 1.65 2.17 3.61; C16 -0.29 1.30 4.31; H17 -0.95 2.16 4.29; C18 -0.66 -0.02 4.65; H19 -1.65 -0.35 4.95; C20 -0.69 1.81 1.63; O21 -0.61 3.01 2.12; C22 1.84 -0.20 1.40; O23 3.16 -0.10 1.72; Mo(s) 1.30 -1.51 -0.09; Mo(s) 0.56 1.09 -0.09; Mo(s) -1.46 -1.48 0.17; Mo(s) -2.16 1.14 0.05; Mo(s) -3.17 -3.99 -0.02; Mo(s) -0.44 -4.04 -0.07; Mo(s) -4.10 -1.36 -0.01; Mo(s) -0.43 3.66 0.11; Mo(s) 3.19 1.22 0.04; Mo(s) 4.09 -1.37 0.09; H(l) -4.54 -3.14 0.96; H(l) -0.84 -5.73 1.04; H(l) 1.03 -3.11 1.08"}, "doubts": ["Some of these results are doubtful; see the notes after them."], "notes_on_the_results": {"doubts": ["In rev-vdW-DF2 1 of 5 starts of Mo(CH2CHCH2)Cp(CO)2* didn't stay as they were. The lowest of those became MoCp(CO)2* + CH2CHCH2*, 0.17 eV above the given state, which may be short-lived.", "On PET-MAD 19 of 112 starts of Mo(CH2CHCH2)Cp(CO)2* on the clean face broke up, so it may split as it lands. Its state is only the lowest that stayed whole."]}, "run_times": ["a search for a fragment's layers with the learned potential PET-MAD (142 atoms): 2,122 s on 16 vCPUs (AMD EPYC).", "anneals by molecular dynamics, and relaxations with a learned potential, and not DFT (120 atoms): 104 s on one shared H100.", "relaxations with a learned potential, and not DFT, 2 runs (120 to 143 atoms): 1 to 2 s each on one shared H100.", "rev-vdW-DF2 relaxation of a slab in our DFT code, 9 runs (120 to 143 atoms): 72 to 1,929 s each on 16 vCPUs (AMD EPYC, AMD EPYC 9755, Intel Xeon).", "rev-vdW-DF2 single point on a slab in our DFT code, with a search for lower electronic states, 6 runs (120 to 143 atoms): 46 to 1,509 s each on 16 vCPUs (AMD EPYC, AMD EPYC 9755).", "a search for a fragment's poses with the learned potential PET-MAD (123 atoms): 1,533 s on 16 vCPUs (AMD EPYC).", "a search for a fragment's poses among spectators with the learned potential PET-MAD (143 atoms): 1,095 s on 16 vCPUs (AMD EPYC).", "r²SCAN+rVV10 single point on a slab in our DFT code, with a search for lower electronic states, 4 runs (120 to 143 atoms): 262 to 846 s each on 16 vCPUs (AMD EPYC, AMD EPYC 9755, Intel Xeon).", "optB88-vdW single point on a slab in our DFT code, with a search for lower electronic states, 4 runs (120 to 143 atoms): 72 to 339 s each on 16 vCPUs (AMD EPYC, AMD EPYC 9755).", "RPBE single point on a slab in our DFT code, with a search for lower electronic states, 4 runs (120 to 143 atoms): 77 to 189 s each on 16 vCPUs (AMD EPYC, AMD EPYC 9755).", "rev-vdW-DF2 force constants of an adsorbate by finite differences in our DFT code, 4 runs (143 atoms): 3,085 to 4,158 s each on 16 vCPUs (AMD EPYC 9755, Intel Xeon Platinum 8259CL).", "rev-vdW-DF2 relaxation with a molecule's height held in our DFT code, with the learned potential PET-MAD choosing the steps, 2 runs (143 atoms): 647 to 702 s each on 16 vCPUs (AMD EPYC).", "a run of our DFT code that needed more memory (143 atoms): 324 s on 16 vCPUs (AMD EPYC).", "rev-vdW-DF2 single point on a slab in our DFT code, with a search for lower electronic states (143 atoms): 443 s on 32 vCPUs (AMD EPYC)."]}